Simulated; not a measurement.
{"formula": "La14Co3Pt6", "space_group": "P3m1", "property": "relaxed structure and formation energy", "method": {"name": "r²SCAN", "program": "our DFT code", "known_error": "On alloys and other crystals with few anions or none in our tests, it missed measured formation enthalpies by 0.05 eV per atom and volumes by 1.5% on average. Its competing phases and elements may have used any of our builds. Put on one zero, their energies agreed within 0.13 meV per atom in nine of ten, but about one magnetic run in fifty ended in another state."}, "notes": ["A learned potential took the relaxation's first steps, and DFT finished it. No distortion of lower symmetry was looked for, except any that an order of spins or orbitals brings, so the crystal may be unstable against one.", "The values with spin–orbit coupling rest on a further run, with no atom moved. All the others leave it out. In our tests on six compounds, our DFT code and VASP differed by 0.01 eV per atom on average in the coupling's effect on the formation energy.", "The hull is built from a list of measured and predicted phases of these elements, in the same method. Most of those were relaxed by a learned potential and then loosely by DFT, which in a few left the potential's cell as it was.", "In our tests the cohesive energies of 22 transition metals missed by 0.4 eV per atom on average, and a compound carries its elements' errors in proportion.", "The states at the Fermi level are averaged over about 0.1 eV.", "A label such as La1 counts that element's sites, in the structure's order.", "The formation energy is relative to double hcp La, ferromagnetic fcc Co (lower in r²SCAN than its usual form) and fcc Pt.", "Our list of phases has no other structure of this formula, so none was compared.", "r²SCAN puts the magnetic metals Cr, Fe and Co too low in energy beside many of their compounds, so one that has been made can seem unstable, most of all where that element is among its competing phases. In our tests, the formation energies of CoSb, Co₂P, Zr₂Co, HfCo₂, FeGe, FeSi and Cr₃Si lay about 0.1 to 0.2 eV per atom above measured ones, but those of Pt's alloys with Cr or Fe (CrPt₃, FePt, FePt₃ and Fe₃Pt) lay about as far below."], "values": {"formation_energy_eV_per_atom": -0.678, "energy_above_hull_meV_per_atom": 56, "cohesive_energy_eV_per_atom": 5.17, "band_gap_eV": 0.0, "states_at_fermi_level_per_eV_per_atom": 0.93, "unenhanced_sommerfeld_coefficient_mJ_per_K2_per_mol_of_atoms": 2.2, "density_g_per_cm3": 8.56, "volume_Å3_per_atom": 27.77, "magnetic_order": "none", "formation_energy_with_spin_orbit_eV_per_atom": -0.664, "band_gap_with_spin_orbit_eV": 0.0, "states_at_fermi_level_with_spin_orbit_per_eV_per_atom": 0.91, "dimensions_of_bonding": 3, "is_polar": true, "nearest_neighbours_Å": {"La–Co": 2.36, "La–Pt": 2.9}, "neighbours": {"La1 and La2": "1 Co at 2.36 to 2.38 Å, 3 Pt at 2.90 to 2.91 Å and 9 La at 3.71 to 3.95 Å", "La3 and La4": "1 Co at 2.71 to 2.72 Å, 4 Pt (2 at 3.03 to 3.04 and 2 at 3.69 to 3.73 Å) and 10 La at 3.71 to 3.93 Å", "La5": "1 Co at 2.79 Å, 3 Pt (2 at 2.97 and 1 at 3.12 Å) and 7 La at 3.86 to 3.99 Å [1 more Co at 3.65 Å]", "La6": "2 Co at 2.96 and 3.68 Å, 3 Pt (2 at 3.00 and 1 at 3.06 Å) and 7 La at 3.82 to 3.96 Å", "Co1": "7 La (1 at 2.38, 3 at 2.71 and 3 at 3.68 Å)", "Co2": "4 La (1 at 2.36 and 3 at 2.72 Å)", "Co3": "6 La (3 at 2.79 and 3 at 2.96 Å) [octahedron, angles 84 to 92°]", "Pt1": "8 La (6 at 2.91 to 3.12 and 2 at 3.69 Å)", "Pt2": "8 La (6 at 2.90 to 3.06 and 2 at 3.73 Å) and 1 Co at 3.44 Å"}, "lowest_mixture_of_other_formulas": [{"formula": "La7Pt3", "space_group": "P6_3mc", "share_of_atoms": 0.87, "formation_energy_eV_per_atom": -0.844, "structure_is_from": "the Materials Project"}, {"formula": "Co", "share_of_atoms": 0.13}], "energy_above_that_mixture_meV_per_atom": 56}, "structure": {"cell": {"a": 10.195, "c": 7.096}, "sites": [["La", "1a", 0, 0, 0], ["La", "1b", "1/3", "2/3", 0.4906], ["La", "3d", 0.124, 0.876, 0.4397], ["La", "3d", 0.2088, 0.7912, 0.9326], ["La", "3d", 0.5363, 0.4637, 0.2579], ["La", "3d", 0.7963, 0.2037, 0.7728], ["Co", "1a", 0, 0, 0.664], ["Co", "1b", "1/3", "2/3", 0.1581], ["Co", "1c", "2/3", "1/3", 0.0367], ["Pt", "3d", 0.4803, 0.5197, 0.6754], ["Pt", "3d", 0.8526, 0.1474, 0.1811]], "relaxed_in": "r²SCAN", "before_relaxation": {"source": "a calculated one from the Alexandria database", "space_group": "P3m1", "cell": {"a": 10.237, "c": 7.112}, "sites": [["La", "1a", 0, 0, 0], ["La", "1b", "1/3", "2/3", 0.4911], ["La", "3d", 0.1242, 0.8758, 0.4337], ["La", "3d", 0.2085, 0.7915, 0.9267], ["La", "3d", 0.535, 0.465, 0.2532], ["La", "3d", 0.7956, 0.2044, 0.7701], ["Co", "1a", 0, 0, 0.6521], ["Co", "1b", "1/3", "2/3", 0.1471], ["Co", "1c", "2/3", "1/3", 0.0261], ["Pt", "3d", 0.4805, 0.5195, 0.6707], ["Pt", "3d", 0.852, 0.148, 0.176]]}}, "notes_on_the_results": {"notes": ["The relaxed crystal is itself among the listed phases, one from Alexandria.", "No lower state came from starting with parallel or opposed spins."]}, "run_times": {"relaxation_and_ground_state": ["The learned potential PET-OMat, first guess at the structure, which DFT may not use (23 atoms): 10 s on 4 vCPUs (AMD EPYC).", "Our DFT code, r²SCAN single point, 3 runs (23 atoms): from 83 s (60 k-points, light settings) to 4.8 min (18 k-points, spin-polarised) on 4 vCPUs (Intel Xeon), summing to 7.8 min.", "Our DFT code, r²SCAN single point, 17 runs: from 28 s (23 atoms, 175 k-points) to 8.2 min (46 atoms, 30 k-points, spin-polarised, light settings) on 16 vCPUs, summing to 33 min.", "Our DFT code, r²SCAN relaxation (23 atoms, 72 k-points, 6 steps): 62 s on 16 vCPUs (Intel Xeon).", "Our DFT code, r²SCAN single point with band energies (23 atoms, 72 k-points, bands at 62 k-points): 80 s on 16 vCPUs (Intel Xeon).", "Our DFT code, r²SCAN single point with density of states (23 atoms, 36 k-points, 288-point k-mesh for the density of states): 79 s on 16 vCPUs (Intel Xeon).", "Our DFT code, r²SCAN+SOC single point with density of states (23 atoms, 36 k-points, 288-point k-mesh for the density of states): 5.4 min on 16 vCPUs (Intel Xeon).", "Together these used 12 vCPU-hours."]}}